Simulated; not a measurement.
{"formula": "Sc2RuGa", "space_group": "P4/mmm", "property": "orbital make-up of the electronic states", "method": {"name": "r²SCAN, with Löwdin's projections of the states", "program": "our DFT code", "known_error": "In our tests on 61 crystals, our DFT code and VASP agreed within 0.05 eV on a centre and 1 point on a share nine times in ten, but another choice of orbitals often changes a share by 10 to 60% of itself, and typically moves a centre by 0.1 eV, or by 0.3 for an early metal's d and 0.7 for a metal's p."}, "notes": ["Our DFT code projects the states on free atoms' orbitals, made orthogonal by Löwdin's method, and our own script averages over energy, so counts and shares are approximate.", "A shell's centre is the mean energy of the middle 80% of its filled states, over all its element's atoms, and its marks are the means around their 10% and 90% points. Its count includes its share of the bonds, so a formally empty shell has one too.", "Energies are from the Fermi level, and states are counted down to −12 eV, or −17 for Sc 3d, Ga 4s and Ga 4p. A shell may have gaps between its marks, so its centre is a mean and needn't be a level. Weight in a distant band can pull a mark far out, and the centre too.", "Densities of states are of both spins, and are converged to about 5%, except beside narrow peaks and in dips. Those at the Fermi level are averaged over about 0.1 eV, so beside a steep edge they take in its tail.", "The rest of the states lies in shells that aren't named, such as most elements' outer s, or in no orbital, as between the atoms. Most metals' empty p shells aren't projected on, so their neighbours' counts and shares take in part of that weight.", "The d shell of Sc is wide enough to take in part of the neighbours' states, so its weight in the filled states and at the Fermi level can be too high."], "values": {"filled_shells": {"Sc 3d": {"electrons_per_atom": 1.8, "centre_eV": -1.94, "lower_mark_eV": -4.3, "upper_mark_eV": -0.4}, "Ru 4d": {"electrons_per_atom": 7.5, "centre_eV": -2.09, "lower_mark_eV": -3.2, "upper_mark_eV": -1.1}, "Ga 4s": {"electrons_per_atom": 1.2, "centre_eV": -6.52, "lower_mark_eV": -8.2, "upper_mark_eV": -3.3}, "Ga 4p": {"electrons_per_atom": 2.5, "centre_eV": -2.33, "lower_mark_eV": -5.5, "upper_mark_eV": -0.6}}, "states_at_the_fermi_level_per_eV_per_atom": 0.38, "mean_states_per_eV_per_atom_in_ranges_from_the_fermi_level": {"−1.5 to 0 eV": 0.7, "−0.3 to 0 eV": 0.46, "0 to 0.3 eV": 0.3, "0 to 1.5 eV": 0.47}, "shares_at_the_fermi_level_percent": {"Sc 3d": 52, "Ga 4p": 20, "Ru 4d": 13, "Ga 4s": 1, "the rest": 14}, "states_at_the_fermi_level_per_eV_per_atom_of_its_element": {"Sc 3d": 0.4, "Ru 4d": 0.2, "Ga 4s": 0.019, "Ga 4p": 0.31}}, "structure": {"cell": {"a": 3.289, "c": 6.481}, "sites": [["Sc", "2g", 0, 0, 0.2328], ["Ru", "1c", 0.5, 0.5, 0], ["Ga", "1d", 0.5, 0.5, 0.5]], "relaxed_in": "r²SCAN", "starting_structure": "a calculated one from the Open Quantum Materials Database"}, "ground_state": {"method": "r²SCAN", "program": "our DFT code", "energy_above_hull_meV_per_atom": 0, "magnetic_order": "none"}, "notes_on_the_results": {"notes": ["Within 1.5 eV of the Fermi level the density of states, per eV and atom and averaged over about 0.1 eV, is highest (1.16) at the lower end of that range. Within 1.5 eV of the Fermi level it is lowest (0.27) at +0.25 eV."]}, "run_times": {"this_property": ["Our DFT code, r²SCAN single point with density of states (4 atoms, 726 k-points, 4,000-point k-mesh for the density of states): 25 s on 4 vCPUs (AMD EPYC)."]}}